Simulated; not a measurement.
{"formula": "Sb2OTe2", "space_group": "C2/m", "property": "point defect", "of": {"defect": "O vacancy"}, "method": {"name": "r²SCAN+rVV10 supercell at one k-point, searched from several starting structures in PBEsol, corrected for its size, and set against HSE06's band edges", "program": "VASP 6.6.1, with our DFT code for the band edges and the permittivity, and pydefect 0.10.1 for the correction", "known_error": "Seven anion vacancies' levels were 0.6 eV from measured ones on average; formation energies were 0.5 eV off for Schottky and Frenkel pairs, nearly all in halides, and a like calculation of neutral oxygen vacancies was 0.8 eV off."}, "notes": ["The remaining notes are on the crystal's structure and ground state.", "The ground state's two gaps alone don't show whether spin–orbit coupling has inverted the bands.", "Without spin–orbit coupling, a narrow gap in r²SCAN+rVV10 of a compound of Sb, Te, Hg or Tl can be too wide as well as too narrow."], "caution": "Some of these results are doubtful; see the notes after them.", "values": {"host_band_gap_eV": 0.41, "stable_charges": [2, 1], "further_charges_may_be_stable": true, "transition_levels": [{"charges": "+2/+1", "above_valence_band_eV": null, "below_conduction_band_eV": null}], "formation_energy_with_fermi_level_at_valence_band_top_eV": {"+2": 0.28, "+1": null}, "formation_energy_with_fermi_level_in_mid_gap_eV": 0.69, "growth_for_these_energies": {"favours_the_defect": "most", "chemical_potentials_from_elements_at_0_K_eV": {"O": -2.4}, "in_equilibrium_with": ["the phases into which the crystal would decompose, in its place", "solid Sb₂O₃ from the Materials Project", "solid Sb₂Te₃ from the Materials Project", "solid Sb₈Te₉"]}, "opposite_growth": {"chemical_potentials_from_elements_at_0_K_eV": {"O": -2.2}, "in_equilibrium_with": ["the phases into which the crystal would decompose, in its place", "elemental Te", "solid Sb₂O₃ from the Materials Project", "solid Sb₂Te₃ from the Materials Project"], "adds_to_formation_energy_eV": 0.2}}, "structure": {"cell": {"a": 12.039, "b": 4.227, "c": 11.207, "beta": 103.61}, "sites": [["Sb", "4i", 0.1138, 0, 0.3781], ["Sb", "4i", 0.2087, 0, 0.8801], ["O", "4i", 0.2591, 0, 0.0641], ["Te", "4i", 0.351, 0, 0.4078], ["Te", "4i", 0.4268, 0, 0.8213]], "relaxed_in": "r²SCAN+rVV10", "starting_structure": "a guess, made by putting other elements into another crystal's structure, and relaxing or resizing it with learned potentials"}, "ground_state": {"method": "r²SCAN+rVV10", "program": "our DFT code", "energy_above_hull_meV_per_atom": 50, "magnetic_order": "none"}, "notes_on_the_results": {"notes": ["Charges from +2 to 0 were calculated, in a supercell of 50 atoms whose images lie 11.2 Å apart. There, at one mean-value k-point, away from Γ, VASP relaxed seven defect structures with PBEsol, and then, with r²SCAN+rVV10, the best at each charge that the defect held. A relaxation stops, often at its first step in the second functional, once it is predicted to gain under 4 meV more in the first or 8 meV in the second, and that gain is counted. One that runs out of steps may have up to 50 meV left. The size correction (after Kumagai and Oba) uses a static permittivity taken as 13 to over 200 by axis. In our DFT code's perturbation theory with r²SCAN a polar vibration is too near zero in frequency to fix the permittivity, and that vibration is taken as real and very soft. That functional gives this crystal a direct gap of only 0.31 eV, so the permittivity is a rough one, from a coarse k-mesh that avoids the points of high symmetry.", "Aligned by the mean electrostatic potential, HSE06's valence-band top lies 0.16 eV below r²SCAN+rVV10's, and its conduction-band bottom 0.08 eV above r²SCAN+rVV10's, whose gap is 0.17 eV with the supercell's settings. These values leave out spin–orbit coupling, which narrows the ground state's gap by 0.03 eV. Unless it is said below, a deep level stays put while those edges move, so its depth changes by that edge's shift.", "The level (+2/+1) isn't settled: at a charge of +1, not every starting structure settled in the search for a distortion that traps its electron. It isn't known whether the defect can turn negative.", "At a charge of +2, its 3 nearest Sb (at first 2.01 to 2.21 Å away) move by 0.2 to 0.5 Å outwards.", "At a charge of 0 it or the atoms near it can rearrange, but the best such structure that was found misses being stable by 0.04 eV where it comes nearest: its 3 nearest Sb (at first 2.01 to 2.21 Å away) move by up to 0.2 Å outwards and 0.3 Å inwards.", "These energies put the crystal 50 meV per atom above its competing phases of other formulas, so it is taken as level with them, which narrows the chemical potentials' range or fixes them.", "These further numbers aren't settled. By r²SCAN+rVV10's own states, at +2, +1 and 0, the metastable (+1/0) lies 0.08 eV below the conduction-band bottom, and (+2/+1) lies 0.11 eV inside the conduction band.", "Whether a charge more negative than +1 is stable isn't known, since that turns on an energy that this method can't give.", "These numbers aren't settled, and are only for information. With the Fermi level at the valence-band top, the formation energy came out at 0.68 eV or less at a charge of +1 and 1.09 eV or less at 0. A bound isn't a run's energy, but that of the next charge with a weakly bound carrier added.", "O₂ is taken as no richer than at 1000 K and 1 bar, and all else is at 0 K. No growth is in equilibrium with so unstable a crystal. Its own atoms' chemical potentials are on average 0.05 eV higher than those that are used, and one element's may be many times that, which would shift the formation energies, but not the levels."]}, "run_times": {"this_property": ["Our DFT code, r²SCAN single point, 2 runs (10 atoms): 10 s (36 k-points) and 22 s (150 k-points) on 4 vCPUs (AMD EPYC).", "Our DFT code, r²SCAN single point with band energies, 2 runs (10 atoms, 96 k-points): 9 s (bands at 51 k-points) and 17 s (bands at 159 k-points) on 16 vCPUs (AMD EPYC).", "Our DFT code, r²SCAN single point with band energies (10 atoms, 96 k-points, bands at 4 k-points): 24 s on 4 vCPUs (Intel Xeon).", "Our DFT code, HSE06 single point with band energies, 4 runs (10 atoms, 81 k-points): from 2.4 min (bands at 1 k-point) to 9.2 min (bands at 8 k-points) on 16 vCPUs, summing to 21 min.", "Our DFT code, r²SCAN DFPT permittivity and Born charges with their ground state (10 atoms, 30 k-points): 2.1 min on 16 vCPUs (Intel Xeon).", "Our DFT code, r²SCAN DFPT Γ-point phonons with their ground state (10 atoms, 30 k-points): 7.8 min on 16 vCPUs (Intel Xeon).", "pydefect, finite-size charge corrections, 6 runs: 2 to 3 s each on 4 vCPUs (AMD EPYC), summing to 16 s.", "Its runs, timed or not, include those on the perfect crystal, and any on an element, but not those behind its hull of competing phases."]}}